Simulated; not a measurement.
{"formula": "SrAgGa2Sn", "space_group": "Imm2", "property": "Mössbauer parameters", "of": {"nucleus": "119Sn"}, "method": {"name": "r²SCAN", "program": "dft", "known_error": "In our tests its isomer shifts missed 27 measured ones by 0.12 mm/s on average, and its splittings were typically a quarter off, and too large for tin(II)."}, "notes": ["The parameters are for atoms at rest. Velocities are for the γ ray of 23.87 keV. The splitting has the sign of eQVzz, for the excited level's tabulated quadrupole moment Q of −132 mb (Stone, IAEA, INDC(NDS)-0833, 2021).", "The isomer shift is against CaSnO₃ or SnO₂, from the density at the nucleus by a straight line that is fitted to the measured shifts of 27 sites. How well it ranks similar crystals hasn't been tested.", "Spin–orbit coupling is left out, which can move the gradients at and beside Sn. In our tests it moved some heavy elements' by next to nothing, and Bi's in Bi₂Se₃ by over half."], "values": {"sites": {"Sn": {"isomer_shift_mm_per_s": 1.91, "quadrupole_splitting_mm_per_s": 0.51, "Vzz_1e21_V_per_m2": -6.16, "asymmetry": 0.07, "Vzz_axis": "along b"}}}, "structure": {"cell": {"a": 4.488, "b": 4.546, "c": 11.443}, "sites": [["Sr", "2a", 0, 0, 0], ["Ag", "2b", 0, 0.5, 0.2356], ["Ga", "2a", 0, 0, 0.615], ["Ga", "2b", 0, 0.5, 0.7321], ["Sn", "2a", 0, 0, 0.3788]], "relaxed_in": "r²SCAN", "starting_structure": "a calculated one from the Alexandria database"}, "ground_state": {"method": "r²SCAN", "program": "dft", "energy_above_hull_meV_per_atom": 29, "magnetic_order": "none"}, "notes_on_the_results": {"notes": ["By Löwdin's projections, Sn's valence shell holds 1.27 s and 2.91 p electrons, of which the p orbital along the axis of Vzz holds 1.11 electrons, and the two across it 0.90 each on average. These counts move charge from anions to cations, so they compare only between sites with like neighbours, and to about 0.03 electron. In our tests such counts followed large changes of a gradient, but not always those of about 10%. In a few test crystals an s electron was worth about +3.6 mm/s of shift, and a p electron −0.4."]}, "run_times": {"this_property": ["r²SCAN single point with electric field gradients (5 atoms, 3,600 k-points): 24 s on 16 vCPUs (AMD EPYC).", "r²SCAN single point with electric field gradients (5 atoms, 1,600 k-points): 34 s on 4 vCPUs (AMD EPYC).", "r²SCAN single point (5 atoms, 864 k-points): 38 s on 4 vCPUs (AMD EPYC).", "Together these used 11 vCPU-minutes."]}}